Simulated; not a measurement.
{"formula": "SrS3", "space_group": "P-42_1m", "property": "point defect", "of": {"defect": "Br on S's site", "site": ["S", "4e", 0.1846, 0.6846, 0.4734]}, "method": {"name": "r²SCAN supercell at one k-point, searched from several starting structures in PBEsol, corrected for its size, and set against HSE06's band edges", "program": "VASP 6.6.1, with our DFT code for the band edges and the permittivity, and pydefect 0.10.1 for the correction", "known_error": "Twenty donors' levels were 0.15 eV from measured ones on average, but the seven deeper than 0.1 eV were 0.4 off and the worst 1.4; formation energies were 0.5 eV off for Schottky and Frenkel pairs, nearly all in halides, and a like calculation of neutral oxygen vacancies was 0.8 eV off."}, "notes": ["Charges from +1 to −1 were calculated, in a supercell of 48 atoms whose images lie 9.5 Å apart. There, at one mean-value k-point, away from Γ, VASP relaxed eleven defect structures with PBEsol, and then, with r²SCAN, the best at each charge that the defect held. A relaxation stops, often at its first step in the second functional, once it is predicted to gain under 4 meV more in the first or 8 meV in the second, and that gain is counted. One that runs out of steps may have up to 50 meV left. The size correction (after Kumagai and Oba) uses a static permittivity of 11.3 to 14.2 by axis. Of two sites it is on the one that is lowest at a charge of +1, by 0.86 eV in PBEsol. Its other charges were started only there, and on another site its levels may differ.", "Br₂ is taken as no richer than at 1000 K and 1 bar, and all else is at 0 K.", "The remaining notes are on the crystal's structure and ground state.", "The gap in r²SCAN is typically 20 to 30% too narrow, by our tests."], "caution": "Some of these results are doubtful; see the notes after them.", "values": {"host_band_gap_eV": 2.59, "stable_charges": [1, 0, -1], "transition_levels": [{"charges": "+1/0", "above_valence_band_eV": 0.77, "below_conduction_band_eV": 1.82}, {"charges": "0/-1", "above_valence_band_eV": 1.4, "below_conduction_band_eV": 1.18}], "formation_energy_with_fermi_level_at_valence_band_top_eV": {"+1": 0.52, "0": 1.29, "-1": 2.69}, "formation_energy_with_fermi_level_in_mid_gap_eV": 1.29, "growth_for_these_energies": {"favours_the_defect": "most", "chemical_potentials_from_elements_at_0_K_eV": {"Br": -1.17, "S": 0.0}, "in_equilibrium_with": ["the phases into which the crystal would decompose, in its place", "elemental S", "solid SrS from the Materials Project", "solid SrBr₂ from the Materials Project"]}, "unpaired_electrons": {"+1": 0, "0": 1, "-1": 0}, "capture_of_a_carrier": {"charge_before": -1, "captures": "hole", "zero_phonon_line_eV": 1.4, "relaxation_energy_eV": 0.58, "mean_phonon_energy_meV": 24, "huang_rhys_factor": 24.3, "classical_barrier_to_nonradiative_capture_eV": 0.3, "emission_peak_if_radiative_eV": 0.83, "emission_width_at_300_K_eV": 0.42}}, "structure": {"cell": {"a": 6.752, "c": 3.961}, "sites": [["Sr", "2a", 0, 0, 0], ["S", "2c", 0, 0.5, 0.1936], ["S", "4e", 0.1846, 0.6846, 0.4734]], "relaxed_in": "r²SCAN", "starting_structure": "a calculated one from the Materials Cloud three-dimensional crystals database, as copied in the data set Massive Atomic Diversity"}, "ground_state": {"method": "r²SCAN", "program": "our DFT code", "energy_above_hull_meV_per_atom": 40, "magnetic_order": "none"}, "notes_on_the_results": {"notes": ["Aligned by the mean electrostatic potential, HSE06's valence-band top lies 0.45 eV below r²SCAN's, and its conduction-band bottom 0.25 eV above r²SCAN's, whose gap is 1.89 eV with the supercell's settings. Unless it is said below, a deep level stays put while those edges move, so its depth changes by that edge's shift.", "At a charge of +1, it has 2 S at 2.81 to 3.35 Å and 4 Sr at 3.17 to 3.28 Å, where S had 2 S at 2.08 to 3.29 Å and 4 Sr at 3.10 to 3.23 Å, and one S atom has moved 0.7 Å away from the defect's site. At a charge of 0, with one unpaired electron and 50% of the atoms' spin on one S, it has 5 S at 2.89 to 3.41 Å and 4 Sr at 3.19 Å, where S had 5 S at 2.08 to 3.50 Å and 4 Sr at 3.10 to 3.23 Å. At a charge of −1, it has 4 Sr at 3.04 to 3.18 Å and 8 S at 3.13 to 3.67 Å, where S had 7 S at 2.08 to 3.50 Å and 4 Sr at 3.10 to 3.23 Å, and lies 0.4 Å off the site.", "These energies put the crystal 40 meV per atom above its competing phases of other formulas, so it is taken as level with them, which narrows the chemical potentials' range or fixes them.", "At a charge of −1 the defect can capture a hole from the valence-band top, which frees 1.40 eV. The atoms then move, by 4.9 amu^½ Å in mass-weighted distance, and give 0.58 eV to phonons, so the emission peaks at 0.83 eV. Of that relaxation, 0.16 eV is the correction for the cell's size, mostly for the ions' polarisation beyond it. The motion and its forces are only those within the cell. By the forces that set off that motion, the phonons' mean energy is 24 meV, and so the Huang–Rhys factor is 24. That makes the band 0.28 eV wide at half its height in the cold, and 0.42 eV at 300 K. The two states' parabolas cross 0.30 eV up, which is the classical barrier to capture without light. Any error in HSE06's gap passes into these energies. Stiff modes rule the phonons' mean energy, so the Huang–Rhys factor is a lower bound. The hole is taken from its band's edge, though by this method it first traps itself in this crystal, by perhaps 0.19 eV, which would lower the zero-phonon line by as much. In our tests in GaN, this method's emission peaks were 0.15 to 0.9 eV too low.", "Only the nearest neighbours are listed, so longer bonds may be left out. HSE06 often makes so wide a gap too narrow, by a few tenths of an eV or, in the widest, by over 2 eV, so levels may lie further from one edge or both than is given, and one just inside the true gap may be missed. The edges' error also passes into the formation energies of charged states, and of those with a shallow or localised carrier.", "The remaining notes are on the crystal's structure and ground state.", "Another structure of this formula, one from the Materials Project in space group Aea2, lies 7 meV per atom below the crystal."]}, "run_times": {"this_property": ["Our DFT code, r²SCAN single point (8 atoms, 48 k-points): 5 s on 4 vCPUs (AMD EPYC).", "Our DFT code, HSE06 single point with band energies (8 atoms, 54 k-points, bands at 3 k-points): 29 s on 16 vCPUs (AMD EPYC).", "Our DFT code, r²SCAN single point with band energies (8 atoms, 108 k-points, bands at 4 k-points): 8 s on 4 vCPUs (AMD EPYC).", "Our DFT code, r²SCAN DFPT Γ-point phonons, permittivity and Born charges with their ground state (8 atoms, 80 k-points, further k-points of its own for the field's response): 18 s on 16 vCPUs (AMD EPYC).", "pydefect, finite-size charge corrections, 11 runs: 2 s each on 4 vCPUs, summing to 22 s.", "Its runs, timed or not, include those on the perfect crystal, and any on an element, but not those behind its hull of competing phases."]}}